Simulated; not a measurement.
{"formula": "Rb2KWCl8", "space_group": "P-1", "property": "refractive index and optical absorption", "method": {"name": "r²SCAN+U+rVV10 by independent particles, moved to HSE06's gap, without excitons, local fields, phonons or spin–orbit coupling", "program": "dft", "known_error": "We have no test on magnets, and in our tests on 54 other crystals with direct gaps over 1.2 eV, it missed the refractive index measured below the gap by 3% on average."}, "notes": ["In a magnet one shift for all transitions is crude, and those within an ion's own shell, which colour many such crystals, are missing. If p, d or f levels of W form a band edge, spin–orbit coupling mixes them, which can brighten a weak or forbidden transition, though not one that parity forbids, and can shrink the spread between polarisations.", "Spin–orbit coupling, which is left out, may change the gap and this spectrum.", "The onsets share the error of HSE06's gap. In our one test on a magnet of a 4d or 5d metal HSE06's gap was about 2 eV wider than the measured one, and in 44 magnetic insulators of 3d metals it missed by 0.7 eV on average.", "The remaining notes are on the crystal's structure and ground state.", "The magnetic orders were compared without spin–orbit coupling, which is strong on W, and can change which is lowest.", "r²SCAN+U+rVV10 can choose the wrong magnetic order, or give one to a crystal that really has none.", "A U can give moments to a compound with one d electron that really has none, as it does the metal SrVO₃, and VO₂, whose ions really pair."], "caution": "Some of these results are doubtful; see the notes after them.", "structure": {"cell": {"a": 5.579, "b": 6.971, "c": 9.312, "alpha": 84.84, "beta": 86.82, "gamma": 83.7}, "sites": [["Rb", "2i", 0.2411, 0.4828, 0.2196], ["K", "1a", 0, 0, 0], ["W", "1b", 0, 0, 0.5], ["Cl", "2i", 0.1937, 0.2582, 0.5532], ["Cl", "2i", 0.2399, 0.7895, 0.6613], ["Cl", "2i", 0.2805, 0.3295, 0.9125], ["Cl", "2i", 0.278, 0.9454, 0.3032]], "relaxed_in": "r²SCAN+U+rVV10 (U = 3 eV on W)", "starting_structure": "a calculated one from the Alexandria database"}, "values": {"refractive_index_at_long_wavelengths": 1.91, "electronic_permittivity": 3.66, "refractive_index_at_589_nm": 1.88, "refractive_index_at_589_nm_by_polarisation": {"at 30° from c": 1.82, "at 40° from a": 1.88, "at 19° from b": 1.95}, "birefringence_at_long_wavelengths": 0.157, "birefringence_at_589_nm": 0.123, "abbe_number": null, "onset_of_direct_absorption_at_1_per_μm_eV": 1.54, "onset_above_band_gap_eV": 0.18, "onset_of_direct_absorption_at_10_per_μm_eV": 2.78, "direct_absorption_at_589_nm_per_μm": 2.7, "efficiency_of_an_ideal_solar_cell_0.5_μm_thick_by_direct_absorption_percent": 26.7}, "ground_state": {"method": "r²SCAN+U+rVV10", "program": "dft", "energy_above_hull_meV_per_atom": 83, "magnetic_order": "ferromagnetic", "kind_of_order_is_decided_in_this_method": false}, "notes_on_the_results": {"notes": ["Every transition is moved up by 0.28 eV, which makes the least direct gap 1.40 eV, as in HSE06. The band gap in HSE06 is 1.36 eV, and without phonons nothing is absorbed between the two.", "The transition across r²SCAN+U+rVV10's least direct gap, at Γ, is forbidden or nearly so: its Kane energy 2|p|²/m is under 0.01 eV. No transition at that point up to 3.0 eV higher has a mean Kane energy of 1 eV.", "Some polarisation reaches 1 per μm at 1.52 eV, and at 1.68 eV all of them do, a spread of 0.15 eV. The first polarisation lies at 44° from c and the last at 42° from b, 90° apart.", "Up to 8 eV, the mean ε₂, smoothed by 0.1 eV, has 6 peaks, of which the lowest in energy and the most prominent are 1.4 at 1.8 eV, 2.2 at 3.7 eV, 1.8 at 5.1 eV and 2.3 at 6.8 eV.", "Light of 589 nm lies above the direct gap, so the index there is the real part of a complex one, which we haven't tested and which can change fast with the wavelength. The mean index rises by 0.0795 from 656 to 486 nm, for an Abbe number of 11.2, which doesn't count, since the crystal absorbs at or near those wavelengths.", "Sunlight (AM1.5G) offers 34.3 mA/cm² above the band gap of 1.36 eV, of which a film 500 nm thick on a mirror, with no reflection at its front, absorbs 27.4. With only the radiative loss of a perfect absorber with that gap, a film's efficiency would be 26.7%.", "The remaining notes are on the crystal's structure and ground state.", "The magnetic order is undecided, since the lowest states are too close to rank with confidence.", "The gap in r²SCAN+U+rVV10 may be too narrow, but a U on Mo or W can also open a gap in a crystal that is really a metal."]}, "run_times": {"this_property": ["HSE06 single point with band energies, 2 runs (12 atoms, 24 k-points, bands at 5 k-points, spin-polarised): 25 to 30 s each on 16 vCPUs (AMD EPYC).", "PBEsol+U single point, 2 runs (12 atoms, 8 k-points, spin-polarised): 9 to 10 s each on 4 vCPUs (Intel Xeon).", "PBEsol+U search for the lowest filling of the orbitals (12 atoms, 8 k-points, spin-polarised, light settings): 83 s on 4 vCPUs (Intel Xeon).", "r²SCAN+U+rVV10 single point with independent-particle optics (12 atoms, 112 k-points, 117 bands, k·p interpolation between the k-points, spin-polarised): 32 s on 16 vCPUs (AMD EPYC).", "r²SCAN+U+rVV10 single point with independent-particle optics (12 atoms, 112 k-points, 1 k-point for the optics, 25 empty bands, spin-polarised): 93 s on 16 vCPUs (Intel Xeon).", "Together these used 55 vCPU-minutes."]}}